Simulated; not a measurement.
{"step": "CH3NH* → CH3N* + H*", "face": "IrAl(110)", "about": "Part of a network of reactions for the thermal atomic layer deposition of IrAl on itself. The slab was cut from the crystal at rev-vdW-DF2's lattice (a = 3.006 Å), and is 6.5 Å thick, with its lowest 50% of atoms held and Al and Ir outermost. In rev-vdW-DF2 it had the lowest surface energy, by only 1 to 3%, of 8 endings of 5 low-index faces that aren't polar, each in its smallest cell, at chemical potentials midway between those of the film's equilibria with its two neighbouring solids. In rev-vdW-DF2's tests of this slab with Cl, CO and an adatom, a finer k-mesh than the energies' moved an energy of adsorption by up to 0.04 eV (2.2%), a wider cell (where the site was the same) by 0.02 eV (1.0%), and more held layers by 0.08 eV (4.1%), where the percentages are of those energies' mean size.", "method": "Plane-wave PAW DFT in our DFT code. rev-vdW-DF2 made the structures and vibrations, from starts that learned potentials proposed, and r²SCAN+rVV10, optB88-vdW and RPBE are single points on those structures. optB88-vdW is close kin to rev-vdW-DF2, so their agreement shows little, and RPBE has no dispersion, so it binds large fragments too weakly. A star marks what is adsorbed. Each fragment is alone in its cell on a clean face, where a film that grows is crowded and rough. Energies are electronic, with no zero-point energy unless they say so. The slab is Al32Ir32, with its lowest 32 atoms held, in a cell of 1.02 nm² by 22.5 Å, with a dipole correction. Its k-mesh is 2×2 shifted for structures and 3×3 for energies, which are extrapolated from a Gaussian smearing of 0.2 eV. Each energy had a search for lower electronic states. rev-vdW-DF2's also tested for a magnet, and the other methods have spin only where it found one. Wavenumbers are with the slab held still, so by the reduced mass the stretch of a bond to one of its atoms is too low, by up to about half where that atom is much the lighter. Reactants and products are each at their lowest found, and apart, from runs that aren't among those timed here. Atoms count as bonded within 1.22 times the sum of their covalent radii plus 0.1 Å, and hollows of different stacking aren't told apart.", "search": "The learned potential PET-MAD began 18 scans and 40 guesses with the bonds half made, and refined the lowest, which it also tried at 24 other places. Another learned potential climbed from 32 copies of the lowest tops. DFT tried 1 of the lowest paths, and a lower one may exist. Moves between sites and conformers are taken to be faster than the step. One calculator jumped between all these structures, which is the likely cause of any warning on its trajectory's energy.", "known_errors": ["Against 15 barriers of small molecules on Ru, Rh, Ir and NiAl, derived from measurements (three are those of functionals that match molecular beams, one of them RPBE), the mean absolute error was 0.41 eV (46% of the mean size) in rev-vdW-DF2, 0.50 (55%) in r²SCAN+rVV10, 0.35 (39%) in optB88-vdW and 0.16 (18%) in RPBE. On average rev-vdW-DF2 put the 7 from the gas 0.56 eV (77%) too low, the 5 splittings on the surface 0.29 eV (31%) too low and the 3 recombinations 0.28 eV (22%) too high. In rev-vdW-DF2, 29 differences between them of over 0.2 eV (0.87 on average) were 58% off, and 86% had the right sign. So rev-vdW-DF2 missed our pass mark (0.2 eV and 25%, with differences under 50% off and 85% right in sign). RPBE met it. Trends between faces are barely tested. No measured case had a halogen, a precursor or a large ligand, or was on Mo or a silicide.", "A random 162 steps were searched again on PET-MAD alone, about three times as hard and from another seed. In rev-vdW-DF2 its top was over 0.1 eV lower (about 14% of a typical barrier) in 24, and that much higher in 11. Only 10 of the lower ones were converged saddles that lead to the products, and those were at most 0.5 eV lower.", "As a test of the program alone, VASP made r²SCAN+rVV10 single points on the same structures for 1099 steps of smaller fragments without spin. Its barriers differed from our DFT code's by a mean 0.004 eV (0.6% of their mean size), and by at most 0.03."], "outcome": "The top is a saddle that was converged on DFT's forces, with a negative curvature along its mode. DFT relaxations from its two sides gave the structures before and after it. Those could stop at 0.05 eV/Å, so either may be a shelf and no true minimum.", "top_above_the_reactants_eV": {"rev-vdW-DF2": 0.86, "r²SCAN+rVV10": 0.88, "optB88-vdW": 0.9, "RPBE": 0.94, "range": "0.08 eV, 9% of their mean size (0.04 eV without RPBE)"}, "reaction_energy_eV": {"rev-vdW-DF2": -0.32, "r²SCAN+rVV10": -0.37, "optB88-vdW": -0.28, "RPBE": -0.17, "range": "0.20 eV, 70% of their mean size (0.09 eV without RPBE)", "signs": "agree"}, "rates": {"about": "By transition-state theory, at kT/h over the highest in free energy of the top and the two sides, with no tunnelling, diffusion or count of equivalent paths. Where two fragments meet, a constant is per site, and is to be multiplied by both coverages. The adsorbate's atoms vibrate harmonically on a rigid slab, with imaginary modes and those under 50 cm⁻¹ raised to that, which understates the entropy of what is loosely bound.", "°C": [200, 300, 400], "forward": {"rev-vdW-DF2_zero_point_change_to_the_top_eV": -0.22, "rev-vdW-DF2_prefactor_over_the_top_at_300_°C_per_s": "1.6e+13", "log10_rate_constant_per_s": {"rev-vdW-DF2": [6.3, 7.6, 8.5], "r²SCAN+rVV10": [6.0, 7.4, 8.3], "optB88-vdW": [5.8, 7.2, 8.2], "RPBE": [5.4, 6.9, 7.9], "range": [0.9, 0.7, 0.6], "range_without_RPBE": [0.5, 0.4, 0.3]}}, "backward": {"rev-vdW-DF2_zero_point_change_to_the_top_eV": -0.06, "rev-vdW-DF2_prefactor_over_the_top_at_300_°C_per_s": "7.4e+12", "log10_rate_constant_per_s": {"rev-vdW-DF2": [0.9, 3.0, 4.5], "r²SCAN+rVV10": [0.2, 2.4, 4.0], "optB88-vdW": [0.9, 3.0, 4.5], "RPBE": [1.7, 3.7, 5.1], "range": [1.5, 1.3, 1.1], "range_without_RPBE": [0.7, 0.6, 0.5]}}}, "in_rev-vdW-DF2": {"apart": {"CH3NH*": "N to 1 Al and 1 Ir", "CH3N*": "N to 1 Al and 2 Ir", "H*": "H to 1 Ir"}, "along_the_path": {"before": {"eV_against_the_top_on_the_structures_mesh": -0.84, "parting_N5–H6_Å": 1.03, "bonded": "N to 1 Al and 1 Ir"}, "top": {"eV_against_the_top_on_the_structures_mesh": 0.0, "parting_N5–H6_Å": 1.33, "bonded": "N to 2 Al and 1 Ir; H to 2 Al and 1 Ir"}, "after": {"eV_against_the_top_on_the_structures_mesh": -0.95, "parting_N5–H6_Å": 2.64, "bonded": "N to 2 Al and 1 Ir; H to 1 Ir"}}, "at_the_top": {"bonds_to_the_slab_Å": {"N5–Al(s)": [2.04, 2.04], "N5–Ir(s)": [2.22], "H6–Ir(s)": [1.88], "H6–Al(s)": [2.01, 2.01]}, "own_bonds_Å": {"C1–H2": 1.1, "C1–H3": 1.1, "C1–H4": 1.1, "C1–N5": 1.47, "N5–H6": 1.33}, "bader_charge_e": -0.95, "bader_charges_e": {"C1": 0.32, "H2": 0.02, "H3": 0.02, "H4": 0.02, "N5": -1.44, "H6": 0.12}, "work_function_eV": {"clean": 5.22, "with_it": 4.78}, "d_band_centre_of_the_bonded_atoms_when_clean_eV": -1.69, "largest_move_of_a_slab_atom_Å": 0.09, "wavenumbers_cm-1": "1297i 113 146 155 314 331 362 836 1012 1073 1100 1208 1386 1420 1446 2913 2980 2995", "structure_Å": "C1 0.00 0.00 2.64; H2 -0.02 -1.07 2.88; H3 -0.75 0.52 3.26; H4 0.99 0.40 2.89; N5 -0.30 0.21 1.21; H6 -1.37 0.98 1.00; Al(s) 0.18 1.79 0.01; Al(s) -1.63 -0.76 0.01; Ir(s) 1.06 -0.74 -0.25; Ir(s) -2.52 1.79 -0.24"}}, "run_times": ["a search for a fragment's poses with the learned potential PET-MAD (70 atoms): 94 s on 16 vCPUs (AMD EPYC).", "a search for a step's saddles with the learned potential PET-MAD (70 atoms): 397 s on 16 vCPUs (AMD EPYC).", "rev-vdW-DF2 search for a saddle and its ends in our DFT code, with the learned potential PET-MAD choosing the steps (70 atoms): 216 s on 16 vCPUs (AMD EPYC).", "rev-vdW-DF2 relaxation of a slab in our DFT code (64 atoms): 18 s on 16 vCPUs (AMD EPYC).", "rev-vdW-DF2 single point on a slab in our DFT code, with a search for lower electronic states, 3 runs (64 to 70 atoms): 18 to 235 s each on 16 vCPUs (AMD EPYC).", "r²SCAN+rVV10 single point on a slab in our DFT code, with a search for lower electronic states, 2 runs (64 to 70 atoms): 67 to 77 s each on 16 vCPUs (AMD EPYC).", "optB88-vdW single point on a slab in our DFT code, with a search for lower electronic states, 2 runs (64 to 70 atoms): 24 to 32 s each on 16 vCPUs (AMD EPYC).", "RPBE single point on a slab in our DFT code, with a search for lower electronic states, 2 runs (64 to 70 atoms): 18 to 22 s each on 16 vCPUs (AMD EPYC).", "searches for saddles and their ends with a learned potential, and not DFT (70 atoms): 15 s on one shared H100.", "rev-vdW-DF2 force constants of an adsorbate by finite differences in our DFT code (70 atoms): 287 s on 16 vCPUs (AMD EPYC)."]}